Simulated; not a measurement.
{"formula": "Pu3Pb", "space_group": "Pm-3m", "property": "magnetic ground state among collinear orders", "method": {"name": "r²SCAN", "program": "dft", "known_error": "On compounds of Ce, Yb and the actinides in our tests, it told rightly whether a magnet has a net moment or is an antiferromagnet in 29 of 41, and gave moments to 30 of 43 that have no magnetic order."}, "notes": ["The moments are spins alone, and a site's is that within a sphere whose radius is about 0.4 of its atom's shortest bond.", "The values with spin–orbit coupling rest on a further run, with no atom moved and the spins started along c. All the others leave it out.", "The polarisation is averaged over about 0.1 eV.", "A partly filled 5f shell has several states in r²SCAN, and a calculation can end in one that is up to 0.1 eV per atom above the lowest, with another gap and another ranking of the magnetic orders. In our tests, r²SCAN's volumes for metals with moments on plutonium ran from 6% too small to 10% too large.", "The moments on plutonium are the spins alone, without the orbital moment, which opposes the spin and is usually as large or larger. The real moments on plutonium, and their order, may be quite different, and in many such metals they vanish. With five 5f electrons plutonium's real moment is about 1 μB at most, and with six it is zero, so a larger spin here doesn't mean a larger real moment.", "The fillings of the 5f orbitals in these states weren't compared, so some of the difference between them may not be a coupling of the spins.", "DFT can miss strong correlation in the 5f bands of plutonium, so the real states at the Fermi level may be quite different.", "r²SCAN can give a metal moments that are too large, or that the real one lacks, and can choose the wrong order."], "caution": "Some of these results are doubtful; see the notes after them.", "structure": {"cell": {"a": 4.816}, "sites": [["Pu", "3c", 0, 0.5, 0.5], ["Pb", "1a", 0, 0, 0]], "relaxed_in": "r²SCAN", "starting_structure": "a measured one from the Crystallography Open Database"}, "values": {"magnetic_order": "ferromagnetic", "kind_of_order_is_decided_in_this_method": true, "net_moment_μB_per_formula_unit": 18.15, "magnetisation_T": 1.89, "site_moments_μB": {"Pu": 5.59, "Pb": -0.24}, "spin_polarisation_at_fermi_level_percent": 83, "with_spin_orbit": {"sizes_of_spin_moments_μB": {"Pu": 5.39, "Pb": 0.22}, "net_spin_moment_μB_per_formula_unit": 17.64}, "without_it_on_the_same_k_points": {"sizes_of_spin_moments_μB": {"Pu": 5.59, "Pb": 0.24}, "net_spin_moment_μB_per_formula_unit": 18.14}, "list_of_orders": [{"order": "parallel spins", "energy_meV_per_magnetic_atom": 0}, {"order": "spins opposed in 1/4 of the Pu–Pu pairs at 3.41 Å and half at 4.82 Å", "energy_meV_per_magnetic_atom": 91}, {"order": "spins opposed in 1/3 of the Pu–Pu pairs at 3.41 Å and 1/3 at 4.82 Å", "energy_meV_per_magnetic_atom": 149}, {"order": "spins opposed in half of the Pu–Pu pairs at 3.41 Å and all at 4.82 Å", "energy_meV_per_magnetic_atom": 229}]}, "ground_state": {"method": "r²SCAN", "program": "dft", "energy_above_hull_meV_per_atom": 0}, "notes_on_the_results": {"notes": ["By their coarse meshes of k-points, the list's energies can be several meV off.", "Its volume ends 5% larger than in the measured structure from which it began, which is beyond the usual error.", "This is the lowest state found from six collinear starts. The list's distances and energies, per Pu, are from rougher runs with fewer k-points, on the structure relaxed from parallel spins. With the two compared states relaxed and with the full k-points, the best other state of short period lies 139 meV per Pu higher. An order that turns over less often, as with two layers up and two down, lies closer to parallel spins, at +83 meV per Pu with the full k-points, but isn't counted as the best other state. The list leaves out further states, from +290 up.", "Spin–orbit coupling takes the ground state's density of states at the Fermi level from 2.31 to 1.11 per eV per atom. So large a change may come from a sharp peak, and is then unreliable."]}}